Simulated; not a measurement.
{"formula": "Rb8Zr6GeBr20", "space_group": "Fm-3m", "property": "electric field gradients and quadrupole couplings", "method": {"name": "r²SCAN+rVV10", "program": "dft", "known_error": "In our tests on 74 crystals, 83 quadrupole couplings of various elements lay typically 10% from the measured ones, and within 25% four times in five, though small ones can be far off."}, "notes": ["The gradients are for atoms at rest. Vzz is the tensor's principal value of largest size. A coupling is the size of eQVzz/h, for the isotope's tabulated quadrupole moment Q (Stone, IAEA, INDC(NDS)-0833, 2021). A site's number counts its element's sites in the structure's order."], "caution": "The crystal's structure or ground state is in some doubt; see the notes after the results.", "values": {"sites": {"Rb": {"Vzz_1e21_V_per_m2": -6.64, "asymmetry": 0.0, "isotope": "87Rb", "quadrupole_coupling_size_MHz": 21.4, "highest_NQR_line_MHz": 10.7}, "Zr": {"Vzz_1e21_V_per_m2": -7.57, "asymmetry": 0.0, "isotope": "91Zr", "quadrupole_coupling_size_MHz": 32.2, "highest_NQR_line_MHz": 9.66}, "Ge": {"Vzz_1e21_V_per_m2": 0.0}, "Br1": {"Vzz_1e21_V_per_m2": 0.0}, "Br2": {"Vzz_1e21_V_per_m2": 12.0, "asymmetry": 0.0, "Vzz_axis": "along ⟨100⟩ (towards a neighbouring Zr)", "isotope": "79Br", "quadrupole_coupling_size_MHz": 89.2, "highest_NQR_line_MHz": 44.6}, "Br3": {"Vzz_1e21_V_per_m2": -14.6, "asymmetry": 0.24, "Vzz_axis": "along ⟨100⟩", "isotope": "79Br", "quadrupole_coupling_size_MHz": 109, "highest_NQR_line_MHz": 55.0}}}, "structure": {"cell": {"a": 16.583}, "sites": [["Rb", "32f", 0.3591, 0.3591, 0.3591], ["Zr", "24e", 0.1503, 0, 0], ["Ge", "4a", 0, 0, 0], ["Br", "8c", 0.25, 0.25, 0.25], ["Br", "24e", 0.3193, 0, 0], ["Br", "48h", 0, 0.1666, 0.1666]], "relaxed_in": "r²SCAN+rVV10", "starting_structure": "a guess, made by putting other elements into another crystal's structure, and relaxing or resizing it with learned potentials"}, "ground_state": {"method": "r²SCAN+rVV10", "program": "dft", "energy_above_hull_meV_per_atom": 22, "magnetic_order": "none"}, "notes_on_the_results": {"notes": ["By Löwdin's projections, Br2's p orbital along the axis of Vzz holds 1.79 electrons, and the two across it 1.92 each on average; Br3's p orbital along the axis of Vzz holds 1.91 electrons, and the two across it 1.76 each on average. These counts move charge from anions to cations, so they compare only between sites with like neighbours, and to about 0.03 electron. In our tests an imbalance of under 0.2 electron followed the gradient poorly.", "The remaining notes are on the crystal's structure and ground state.", "At its size, the gap in r²SCAN+rVV10 is typically 20 to 40% too narrow, by our tests, and can be under half the real one."]}, "run_times": {"this_property": ["r²SCAN+rVV10 single point with electric field gradients (35 atoms, 4×4×4 k-mesh): 13 s on 16 vCPUs (AMD EPYC).", "r²SCAN+rVV10 single point (35 atoms, 4×4×4 k-mesh): 18 s on 16 vCPUs (AMD EPYC).", "Together these used 8.3 vCPU-minutes."]}}